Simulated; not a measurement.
{"series": "Wet etching by H₂F₃⁻, with 3 further water molecules: Si–NHSiH₃, with NH₂ or CH₃ on the centre", "what_changes": "the number of CH₃ groups on the centre", "about": "These values are gathered from the members' own records, and the series may have further members that aren't given here. A pair of members is compared in the methods that have both. The methods disagree on it if two put it in opposite orders, each by more than any stated margin, and it's otherwise too close to tell if one is within that margin. Signs are counted likewise. A percentage is null where the mean size is within the margin. Agreement between methods doesn't show that they're right.", "quantities": [{"quantity": "the free-energy barrier at 25 °C, in kJ/mol, as the largest rise from the separate reactants, their complex or an intermediate", "methods_and_checks": ["Each cluster is a free molecule, whose name gives the bond that breaks after a dash, or as atoms 1 and 2 of its SMILES, and one step's rate isn't a film's etch rate. The functionals' values are def2-TZVPD single points by PySCF 2.15.1, in SMD water unless another continuum is named, on B3LYP-D4's structures, which a learned potential proposed, and with B3LYP-D4's vibrations. Any CCSD(T) is Psi4 1.11's DLPNO, with MP2's correction to the basis limit and ωB97M-V's solvation. The separate reactants are the cluster alone, and the etchant with its waters, each at 1 mol/L but for water, which is pure. Every method's barrier is along the path whose top is the lowest found by ωB97M-V, though it may start from a minimum beside that path, and every method's highest free energy is on that same path, which needn't be the lowest by the other methods. These calculations missed their check against measurements. ωB97M-V's barriers are 13 kJ/mol (17%) off on average for molecules in water, and order 49 of 53 clearly different pairs rightly, but its differences are about as far off as the measured ones are large. Against films' etch rates it's 27 kJ/mol (30%) off for Si, Ge and their compounds, and 44 (54%) too low for metals' oxides. It orders only 24 of 35 clear pairs of films rightly, and wrongly makes nitride faster than silica in dilute HF, and Ge slower than Si in H₂O₂."]}, {"quantity": "the path's highest free energy above the separate reactants at 25 °C, in kJ/mol", "methods_and_checks": ["Each cluster is a free molecule, whose name gives the bond that breaks after a dash, or as atoms 1 and 2 of its SMILES, and one step's rate isn't a film's etch rate. The functionals' values are def2-TZVPD single points by PySCF 2.15.1, in SMD water unless another continuum is named, on B3LYP-D4's structures, which a learned potential proposed, and with B3LYP-D4's vibrations. Any CCSD(T) is Psi4 1.11's DLPNO, with MP2's correction to the basis limit and ωB97M-V's solvation. The separate reactants are the cluster alone, and the etchant with its waters, each at 1 mol/L but for water, which is pure. Every method's barrier is along the path whose top is the lowest found by ωB97M-V, though it may start from a minimum beside that path, and every method's highest free energy is on that same path, which needn't be the lowest by the other methods. These calculations missed their check against measurements. ωB97M-V's barriers are 13 kJ/mol (17%) off on average for molecules in water, and order 49 of 53 clearly different pairs rightly, but its differences are about as far off as the measured ones are large. Against films' etch rates it's 27 kJ/mol (30%) off for Si, Ge and their compounds, and 44 (54%) too low for metals' oxides. It orders only 24 of 35 clear pairs of films rightly, and wrongly makes nitride faster than silica in dilute HF, and Ge slower than Si in H₂O₂."], "members": [{"member": "Si(CH₃)(NH₂)₂–NHSiH₃", "ωB97M-V": 10.6, "PBE0-D3(BJ)": 19.9, "r²SCAN-D4": 9.9, "LC-ωPBE-D3(BJ)": 15.7, "ωB97M-V in C-PCM": 34.8}, {"member": "Si(CH₃)₂(NH₂)–NHSiH₃", "ωB97M-V": 17.8, "PBE0-D3(BJ)": 34.5, "r²SCAN-D4": 17.9, "LC-ωPBE-D3(BJ)": 26.2, "ωB97M-V in C-PCM": 40.4}, {"member": "Si(CH₃)₃–NHSiH₃", "ωB97M-V": 52.2, "PBE0-D3(BJ)": 61.1, "r²SCAN-D4": 54.2, "LC-ωPBE-D3(BJ)": 54.7, "ωB97M-V in C-PCM": 75.1}], "agreement": {"margin": 4.0, "all methods": {"on_each_member's_sign": {"agree": 3, "disagree": 0}, "on_each_pair's_order": {"agree": 3, "disagree": 0}}, "PBE0-D3(BJ) against ωB97M-V": {"on_each_member's_sign": {"agree": 3, "disagree": 0}, "on_each_pair's_order": {"agree": 3, "disagree": 0}, "mean_difference": 11.6, "mean_absolute_difference_as_percent_of_the_mean_size": 43.3, "mean_absolute_difference_in_changes_between_members_as_percent_of_their_mean_size": 18.8}, "r²SCAN-D4 against ωB97M-V": {"on_each_member's_sign": {"agree": 3, "disagree": 0}, "on_each_pair's_order": {"agree": 3, "disagree": 0}, "mean_difference": 0.467, "mean_absolute_difference_as_percent_of_the_mean_size": 3.5, "mean_absolute_difference_in_changes_between_members_as_percent_of_their_mean_size": 6.5}, "LC-ωPBE-D3(BJ) against ωB97M-V": {"on_each_member's_sign": {"agree": 3, "disagree": 0}, "on_each_pair's_order": {"agree": 3, "disagree": 0}, "mean_difference": 5.33, "mean_absolute_difference_as_percent_of_the_mean_size": 19.9, "mean_absolute_difference_in_changes_between_members_as_percent_of_their_mean_size": 14.2}, "ωB97M-V in C-PCM against ωB97M-V": {"on_each_member's_sign": {"agree": 3, "disagree": 0}, "on_each_pair's_order": {"agree": 3, "disagree": 0}, "mean_difference": 23.2, "mean_absolute_difference_as_percent_of_the_mean_size": 86.5, "mean_absolute_difference_in_changes_between_members_as_percent_of_their_mean_size": 3.8}}}]}